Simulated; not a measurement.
{"formula": "Y4AlSn3", "space_group": "Pmm2", "property": "electric field gradients and quadrupole couplings", "method": {"name": "r²SCAN", "program": "dft", "known_error": "In our tests on 74 crystals, 83 quadrupole couplings of various elements lay typically 10% from the measured ones, and within 25% four times in five, though small ones can be far off."}, "notes": ["The gradients are for atoms at rest. Vzz is the tensor's principal value of largest size. A coupling is the size of eQVzz/h, for the isotope's tabulated quadrupole moment Q (Stone, IAEA, INDC(NDS)-0833, 2021). A site's number counts its element's sites in the structure's order.", "Spin–orbit coupling is left out, which can move the gradients at and beside Sn. In our tests it moved some heavy elements' by next to nothing, and Bi's in Bi₂Se₃ by over half."], "caution": "Some of these results are doubtful; see the notes after them.", "structure": {"cell": {"a": 4.228, "b": 4.509, "c": 11.322}, "sites": [["Y", "1a", 0, 0, 0], ["Y", "1b", 0, 0.5, 0.5095], ["Y", "1c", 0.5, 0, 0.28], ["Y", "1d", 0.5, 0.5, 0.7779], ["Al", "1a", 0, 0, 0.7248], ["Sn", "1b", 0, 0.5, 0.2363], ["Sn", "1c", 0.5, 0, 0.5622], ["Sn", "1d", 0.5, 0.5, 0.0516]], "relaxed_in": "r²SCAN", "starting_structure": "a guess, made by putting other elements into a known structure and scaling its cell"}, "values": {"sites": {"Y1": {"Vzz_1e21_V_per_m2": -0.53, "asymmetry": 0.78}, "Y2": {"Vzz_1e21_V_per_m2": 0.88, "asymmetry": 0.82}, "Y3": {"Vzz_1e21_V_per_m2": 0.88, "asymmetry": 0.92}, "Y4": {"Vzz_1e21_V_per_m2": -2.17, "asymmetry": 0.33}, "Al": {"Vzz_1e21_V_per_m2": -1.59, "asymmetry": 0.97, "Vzz_axis": "along b", "isotope": "27Al", "quadrupole_coupling_size_MHz": 5.63, "highest_NQR_line_MHz": 1.5}, "Sn1": {"Vzz_1e21_V_per_m2": -13.4, "asymmetry": 0.31}, "Sn2": {"Vzz_1e21_V_per_m2": -7.01, "asymmetry": 0.14}, "Sn3": {"Vzz_1e21_V_per_m2": -13.9, "asymmetry": 0.17}}}, "ground_state": {"method": "r²SCAN", "program": "dft", "energy_above_hull_meV_per_atom": 44, "magnetic_order": "none"}, "notes_on_the_results": {"notes": ["By Löwdin's projections, Al's p orbital along the axis of Vzz holds 0.95 electrons, and the two across it 0.77 each on average. These counts move charge from anions to cations, so they compare only between sites with like neighbours, and to about 0.03 electron. In our tests an imbalance of under 0.2 electron followed the gradient poorly.", "At Y1, Y2, Y3, Y4, Sn1, Sn2 and Sn3, a coarser mesh of k-points may change the gradient by up to a quarter, or by 0.04 × 10²¹ V/m² where it is small.", "Where the asymmetry is near 1, Vzz's sign and axis say little."]}, "run_times": {"this_property": ["r²SCAN single point with electric field gradients, 2 runs (8 atoms): 17 s (880 k-points) and 28 s (1,820 k-points) on 16 vCPUs (AMD EPYC).", "r²SCAN single point (8 atoms, 432 k-points): 39 s on 4 vCPUs (AMD EPYC).", "Together these used 15 vCPU-minutes."]}}